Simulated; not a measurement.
{"formula": "NdVO4", "space_group": "I4_1/amd", "property": "the optical frequencies, with the atoms that move in each", "method": {"name": "lattice dynamics at Γ, starting from the crystal as relaxed in vdW-DF-cx", "program": "VASP 6.6.1", "run_in": "vdW-DF-cx", "as_run": ["VASP calculated the vibrations at Γ from displacements in vdW-DF-cx, for the relaxed crystal."], "in_general": "The harmonic frequencies at the zone centre of the primitive cell are calculated in the ground state's own method and magnetic order, for a metal or an insulator. They leave out the longitudinal shift, anharmonicity and the rest of the zone, so they can't show that a crystal is stable. Against 15 or more crystals' measurements, r²SCAN's and HSE06's highest frequency was typically 2 or 3% off, more if soft. Our DFT code gives the force constants, or VASP the forces on displaced atoms, from which our own scripts take them. The scripts impose the crystal's symmetry and the acoustic sum rule, and find the modes.", "caveats": ["Our PAW files hold the 4f electrons of Nd in the core, as those of a trivalent ion, so its 4f moments and levels are left out unless a method treats that shell by name."]}, "notes": ["VASP calculated the vibrations at Γ from displacements in vdW-DF-cx, for the relaxed crystal."], "structure": {"origin_choice": 2, "cell": {"a": 7.347, "c": 6.416}, "sites": [["Nd", "4a", 0, 0.75, 0.125], ["V", "4b", 0, 0.25, 0.375], ["O", "16h", 0, 0.0698, 0.2052]], "relaxed_in": "vdW-DF-cx", "starting_structure": "a measured one from the Crystallography Open Database"}, "values": {"lowest_optical_vibration_at_Γ_in_cm⁻¹": 72, "highest_vibration_at_Γ_without_the_longitudinal_shift_in_cm⁻¹": 881}, "notes_on_the_results": {"notes": ["Optical vibrations at Γ in cm⁻¹, each with the element that has the largest share of its kinetic energy: 72 (100% O), 114 (×2, 53% Nd), 127 (86% Nd), 154 (100% O), 154 (×2, 56% O), 167 (×2, 40% O), 226 (45% O), 244 (×2, 62% O), 245 (50% O), 257 (100% O), 267 (×2, 91% O), 295 (×2, 77% O), 325 (100% O), 368 (×2, 89% O), 378 (100% O), 440 (68% O), 445 (100% O), 466 (77% O), 778 (×2, 68% O), 803 (62% O), 809 (67% O), 816 (×2, 69% O), 869 (100% O), 881 (100% O). In a polar crystal these are the transverse frequencies.", "Each element's frequency in cm⁻¹, if one of its atoms moved in every primitive cell, all in step, with the other atoms held, as a root mean square over sites and directions: Nd 147, V 504 and O 484. The root mean square of all the frequencies at Γ, with the three acoustic ones as zero, is 450 cm⁻¹."]}, "run_times": {"this_calculation": ["VASP, vdW-DF-cx forces in one displaced cell for Γ phonons, 8 runs (12 atoms, 5×5×5 k-mesh): 2.2 to 4.8 min each on 16 vCPUs, summing to 27 min."]}}